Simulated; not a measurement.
{"title": "The residual resistivity of Cu2Al3 (D513) with vacancies on sites of Al, 6.0 for each 100 of all its sites, which is 10% of its Al sites", "composition, at.%": {"Al": 57.4, "Cu": 42.6}, "the perfect crystal": "Cu2Al3 (D513), P-3m1 (164)", "series": ["The residual resistivity of Cu2Al3 (D513) with vacancies on sites of Al", "The residual resistivity of Cu2Al3 (D513) with defects, about 6 for each 100 of all the crystal's sites", "The residual resistivity of aluminides with vacancies on sites of Al, about 6 for each 100 of all the crystal's sites"], "method": "The Kubo–Greenwood formula, summed by our own script on the levels and velocities of plane-wave PAW DFT in VASP 6.6.1, in r²SCAN, PBEsol and LDA, all on structures that PBEsol relaxed at 400 eV on 2×2×2 k-points. Each method has one self-consistent run on each cell, on 8 other inequivalent k-points, at 400 eV, with a Gaussian smearing of 0.1 eV and the PBE PAW datasets Al and Cu. The runs have no spin, and no moments were tried. A periodic cell conducts perfectly by itself, so each one's conductivity, as a mean over directions, was summed with an added scattering rate η of 0.1 to 0.5 eV (a Lorentzian's half width), and fitted to 1/(ρ + aη) + cη. The result is the cells' mean ρ, and the extrapolation is our own. The atoms are at rest, so it leaves out phonons, as well as grain boundaries, surfaces, spin–orbit coupling and localisation beyond the cell.", "structures found by": "Three supercells of different shapes each had 120 Al and 80 Cu sites. In each, 12 random Al atoms were taken out. Each cell was shaken and relaxed on the learned potential PET-MAD, and PBEsol then relaxed its atoms and its cell. The disorder is frozen in, and wasn't annealed. We didn't calculate whether the crystal would hold so much, or would hold it in this form, so a real film may instead have other defects, clusters or a second phase.", "our tests": "We compared about 680 of our results with about 3 defects for each 100 sites, in PBEsol, with the dilute limit by another method and program, which they needn't match exactly. In hosts with ample carriers, about 530 defects with no spin gave a median of 0.99 times that limit, with four fifths between 0.78 and 1.22 times, and all between 0.3 and 2.5. Another 70 weak scatterers, whose limit is under 5 µΩ·cm, gave 0.8 to 2.3 times, and 34 that were run with spin 0.2 to 1.9. In semimetals and other hosts with few carriers, 46 gave 0.1 to 3.3 times. That leaves out the cases that we call unresolved and ten whose guests lay in another place, and no larger amount was compared. The functionals share these errors, so their spread is no bound on them.", "lab check": "This method narrowly passed its lab check on crystals. r²SCAN (or PBEsol, for three with moments) was off by a factor of 1.32 on average, where our limit for passing is 1.35, against the measured residual resistivities of 21 crystals with 2 to 26% of vacancies or solutes. It gave 0.6 to 1.3 times the measured value, but 3.5 times for one nitride whose perfect crystal is unstable. It put in the right order all ten pairs that differ only in amount, and whose measured values differ by over 20%. None had interstitials or exchanged atoms, and none was of NiAl, TiN, Ru, Mo, Rh or Ir.", "doubts": ["Some of these results are doubtful; see the notes after them."], "results": {"r²SCAN": {"the residual resistivity, in µΩ·cm": 38.4, "the same from each cell alone, µΩ·cm": [37.7, 51.8, 25.8], "the same from η of 0.2 to 0.6 eV, µΩ·cm": 42.3, "the same for the perfect crystal, which should give zero, µΩ·cm": 0.6, "states at the Fermi level, per eV and atom": 0.21, "the perfect crystal's states there": 0.16}, "PBEsol": {"the residual resistivity, in µΩ·cm": 33.8, "the same from each cell alone, µΩ·cm": [33.3, 44.8, 23.2], "the same from η of 0.2 to 0.6 eV, µΩ·cm": 37.4, "the same for the perfect crystal, which should give zero, µΩ·cm": 0.8, "states at the Fermi level, per eV and atom": 0.23, "the perfect crystal's states there": 0.21}, "LDA": {"the residual resistivity, in µΩ·cm": 33.4, "the same from each cell alone, µΩ·cm": [33.2, 43.5, 23.5], "the same from η of 0.2 to 0.6 eV, µΩ·cm": 37.0, "the same for the perfect crystal, which should give zero, µΩ·cm": 0.8, "states at the Fermi level, per eV and atom": 0.23, "the perfect crystal's states there": 0.22}}, "the methods' range, as % of their mean": 14, "the resistivity over the number of defects for each 100 of all the sites, µΩ·cm": {"r²SCAN": 6.4, "PBEsol": 5.6, "LDA": 5.6}, "each element's rough share of the states at the Fermi level within the atoms' spheres, in r²SCAN, %": {"Al": 32, "Cu": 68}, "the relaxed cells, in PBEsol": {"density, g/cm³": 4.71, "the perfect crystal's density, g/cm³": 4.76, "swelling over the perfect crystal with as many sites, % by volume (unsure by 0.5 points or more)": -2.8, "the largest principal strain of any cell against the perfect crystal, at equal volumes, % (unsure by up to 2 points)": 0.8, "rms move of the atoms from their sites, Å": 0.16, "shortest and typical distance from an atom of the first element to the nearest of the second, Å": {"Cu–Cu": [2.47, 2.68], "Cu–Al": [2.33, 2.43], "Al–Al": [2.67, 2.76]}}, "the first cell": {"vectors, Å": [[-6.114, 10.602, 4.933], [12.198, 7.049, 0.005], [-2.036, 3.519, -14.766]], "atoms, Å": [["Al", 6.06, 17.66, 4.76], ["Al", -2.09, 5.82, -13.02], ["Al", 0.05, 4.74, -11.61], ["Al", -2.03, 3.52, -9.84], ["Al", -2.05, 5.89, -8.11], ["Al", 0.02, 4.7, -6.68], ["Al", 10.14, 10.59, -4.84], ["Al", -2.05, 5.96, -3.14], ["Al", -0.03, 4.66, -1.75], ["Al", 10.12, 10.53, 0.01], ["Al", -2.06, 5.89, 1.76], ["Al", -2.04, 8.24, -11.6], ["Al", -4.07, 7.08, -9.87], ["Al", -4.04, 9.42, -8.11], ["Al", -2.0, 8.27, -6.67], ["Al", 8.09, 14.11, -4.83], ["Al", -4.11, 9.59, -3.09], ["Al", -1.88, 8.48, -1.82], ["Al", -4.09, 7.14, -0.01], ["Al", -4.04, 9.45, 1.73], ["Al", -1.97, 8.25, 3.18], ["Al", -6.06, 10.58, -9.92], ["Al", -6.09, 12.93, -8.11], ["Al", -3.98, 11.79, -6.72], ["Al", -6.09, 10.6, -4.9], ["Al", -5.91, 12.87, -3.1], ["Al", -6.05, 10.59, -0.09], ["Al", -0.14, 2.23, -3.12], ["Al", -4.1, 11.81, 3.14], ["Al", 2.06, 3.44, -5.01], ["Al", 2.03, 5.9, -3.16], ["Al", 4.05, 4.67, -1.75], ["Al", 2.06, 3.52, 0.13], ["Al", 0.04, 9.42, -12.98], ["Al", 2.1, 8.19, -11.56], ["Al", 0.0, 7.07, -9.84], ["Al", 0.03, 9.43, -8.09], ["Al", 2.16, 8.35, -6.72], ["Al", 0.01, 7.1, -4.86], ["Al", 1.81, 8.37, -1.82], ["Al", -0.03, 7.1, -0.04], ["Al", 0.01, 9.41, 1.79], ["Al", -0.03, 11.77, -11.55], ["Al", -1.94, 13.12, -8.06], ["Al", -0.05, 11.73, -6.67], ["Al", -1.97, 10.56, -4.64], ["Al", -2.2, 12.89, -3.11], ["Al", -0.09, 11.58, -1.81], ["Al", -2.06, 12.87, 1.73], ["Al", 0.03, 11.73, 3.14], ["Al", -4.01, 14.08, -9.82], ["Al", 2.32, 5.72, -12.92], ["Al", -4.0, 14.17, -5.02], ["Al", 2.11, 5.91, -8.09], ["Al", 4.08, 4.62, -6.69], ["Al", -2.02, 17.6, -9.83], ["Al", 4.07, 9.46, -12.98], ["Al", 6.01, 8.16, -11.58], ["Al", 5.9, 8.32, -6.73], ["Al", 4.09, 7.06, -4.9], ["Al", 4.02, 9.6, -3.05], ["Al", 6.1, 8.29, -1.74], ["Al", 4.04, 7.03, -0.05], ["Al", 4.06, 9.42, 1.78], ["Al", 4.2, 11.84, -11.63], ["Al", 2.02, 10.56, -9.79], ["Al", 1.96, 12.91, -8.1], ["Al", 3.97, 11.53, -6.75], ["Al", 1.96, 10.57, -4.77], ["Al", 2.11, 12.83, -3.07], ["Al", 2.05, 10.67, -0.19], ["Al", 2.05, 12.93, 1.74], ["Al", 4.01, 11.75, 3.18], ["Al", -0.21, 16.32, -8.01], ["Al", 1.94, 15.31, -6.67], ["Al", -0.08, 14.19, -5.0], ["Al", -0.06, 16.49, -3.17], ["Al", 2.03, 15.28, -1.74], ["Al", 0.03, 14.07, 0.02], ["Al", 6.15, 5.88, -3.16], ["Al", 2.08, 15.28, 3.19], ["Al", 8.15, 7.02, -4.96], ["Al", 8.34, 9.27, -3.02], ["Al", 8.17, 7.11, -0.06], ["Al", 7.9, 11.86, -11.71], ["Al", 6.03, 10.53, -9.76], ["Al", 6.03, 12.9, -8.05], ["Al", 8.12, 11.74, -6.67], ["Al", 6.08, 10.57, -4.84], ["Al", 5.87, 12.84, -3.06], ["Al", 8.05, 11.74, -1.73], ["Al", 6.04, 10.64, 0.04], ["Al", 6.01, 12.93, 1.75], ["Al", 6.08, 15.11, -11.65], ["Al", 4.01, 14.12, -9.88], ["Al", 4.03, 16.43, -8.09], ["Al", 6.12, 15.3, -6.66], ["Al", 4.04, 14.09, -4.96], ["Al", 4.06, 16.46, -3.14], ["Al", 6.11, 15.29, -1.72], ["Al", 4.07, 16.67, 1.82], ["Al", 6.07, 15.29, 3.15], ["Al", 1.98, 17.58, -9.73], ["Al", 8.1, 9.45, -13.01], ["Al", 4.05, 18.85, -6.67], ["Al", 1.98, 17.65, -4.93], ["Al", 8.06, 9.37, -8.09], ["Al", 10.19, 8.24, -6.69], ["Cu", -2.04, 5.86, -10.6], ["Cu", 0.03, 4.66, -14.05], ["Cu", -2.04, 5.88, -5.66], ["Cu", 0.0, 4.68, -9.11], ["Cu", -2.06, 5.88, -0.72], ["Cu", 0.01, 4.7, -4.19], ["Cu", -3.98, 9.45, -10.56], ["Cu", 0.0, 4.72, 0.73], ["Cu", -4.04, 9.42, -5.65], ["Cu", -2.02, 8.29, -9.13], ["Cu", -3.95, 9.47, -0.7], ["Cu", -2.09, 8.21, -4.23], ["Cu", -6.11, 12.96, -10.59], ["Cu", -2.04, 8.31, 0.69], ["Cu", -6.09, 12.97, -5.66], ["Cu", -4.0, 11.72, -9.14], ["Cu", -0.03, 2.38, -5.61], ["Cu", -4.06, 11.77, -4.28], ["Cu", 0.04, 2.39, -0.7], ["Cu", -4.05, 11.74, 0.66], ["Cu", 1.99, 5.88, -0.73], ["Cu", 4.08, 4.7, -4.19], ["Cu", -0.1, 9.44, -10.55], ["Cu", 4.11, 4.68, 0.76], ["Cu", 0.0, 9.4, -5.59], ["Cu", 2.1, 8.18, -9.14], ["Cu", -0.03, 9.47, -0.6], ["Cu", 2.07, 8.2, -4.22], ["Cu", -1.98, 12.89, -10.51], ["Cu", 2.05, 8.24, 0.72], ["Cu", -2.03, 12.88, -5.6], ["Cu", -0.06, 11.77, -9.13], ["Cu", -1.98, 12.86, -0.69], ["Cu", 0.0, 11.89, -4.21], ["Cu", -2.07, 12.95, 4.21], ["Cu", -0.1, 11.71, 0.7], ["Cu", 2.06, 5.93, -10.52], ["Cu", -1.98, 15.24, -9.24], ["Cu", 2.04, 5.86, -5.65], ["Cu", -2.05, 15.37, -4.24], ["Cu", 4.04, 9.38, -10.49], ["Cu", 6.08, 8.24, -14.02], ["Cu", 4.04, 9.4, -5.53], ["Cu", 6.03, 8.17, -9.15], ["Cu", 4.04, 9.37, -0.68], ["Cu", 6.14, 8.23, -4.18], ["Cu", 1.97, 12.94, -10.54], ["Cu", 6.07, 8.23, 0.71], ["Cu", 2.0, 12.94, -5.64], ["Cu", 4.03, 11.77, -9.15], ["Cu", 2.14, 13.04, -0.67], ["Cu", 4.03, 11.77, -4.27], ["Cu", -0.01, 16.38, -10.53], ["Cu", 4.03, 11.8, 0.67], ["Cu", -0.09, 16.54, -5.59], ["Cu", 1.9, 15.22, -9.12], ["Cu", 6.09, 5.86, -5.66], ["Cu", 2.02, 15.28, -4.18], ["Cu", 6.11, 5.86, -0.72], ["Cu", 2.12, 15.26, 0.74], ["Cu", 8.05, 9.46, -0.56], ["Cu", 10.18, 8.22, -4.26], ["Cu", 6.09, 12.93, -10.48], ["Cu", 10.2, 8.21, 0.61], ["Cu", 6.09, 12.93, -5.63], ["Cu", 8.11, 11.74, -9.13], ["Cu", 6.04, 13.02, -0.66], ["Cu", 8.1, 11.75, -4.16], ["Cu", 4.08, 16.47, -10.58], ["Cu", 8.13, 11.83, 0.71], ["Cu", 4.04, 16.48, -5.65], ["Cu", 6.07, 15.28, -9.1], ["Cu", 4.07, 16.39, -0.68], ["Cu", 6.07, 15.28, -4.16], ["Cu", 4.05, 16.41, 4.25], ["Cu", 5.96, 15.26, 0.73], ["Cu", 8.13, 9.43, -10.59], ["Cu", 4.05, 18.8, -9.11], ["Cu", 8.09, 9.4, -5.63], ["Cu", 4.04, 18.81, -4.17]]}, "notes_on_the_results": {"doubts": ["In r²SCAN, PBEsol and LDA the cells differ so much that the value is over 15% unsure.", "These vacancies began as plain ones. In our other runs a lone one on some or all of those sites is only metastable, as it's lower once an atom of the other element has moved into it. We didn't calculate that form's resistivity."]}, "run_times": ["relaxations with the learned potential PET-MAD, and not DFT, 4 runs (188 to 200 atoms): 24 to 45 s each on 4 vCPUs (AMD EPYC, Intel Xeon).", "PBEsol relaxation, in VASP, 4 runs (188 to 200 atoms): 349 to 3,420 s each on 32 vCPUs (AMD EPYC).", "r²SCAN single point with optical matrix elements, in VASP, 6 runs (188 to 200 atoms): 1,611 to 3,001 s each on 32 vCPUs (AMD EPYC, Intel Xeon).", "PBEsol single point with optical matrix elements, in VASP, 6 runs (188 to 200 atoms): 1,032 to 1,929 s each on 32 vCPUs (AMD EPYC, Intel Xeon).", "LDA single point with optical matrix elements, in VASP, 6 runs (188 to 200 atoms): 933 to 1,974 s each on 32 vCPUs (AMD EPYC, Intel Xeon)."]}